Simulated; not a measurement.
{"formula": "Ge4Sb2Te7", "space_group": "R-3m", "property": "dielectric response", "method": {"name": "r²SCAN perturbation theory for the field, and r²SCAN+rVV10 finite displacements for the vibrations, at 0 K", "program": "dft", "known_error": "In our tests against measurements, in r²SCAN, electronic permittivities were typically 5% off (81 crystals)."}, "notes": ["The remaining notes are on the crystal's structure and ground state.", "The ground state's two gaps alone don't show whether spin–orbit coupling has inverted the bands.", "Without spin–orbit coupling, a narrow gap in r²SCAN+rVV10 of a compound of Sb, Te, Hg or Tl can be too wide as well as too narrow.", "With spin–orbit coupling a gap in r²SCAN+rVV10 is usually too narrow, unless the bands are inverted, so it needn't be nearer the real one than the gap without."], "caution": "Some of these results are doubtful; see the notes after them.", "values": {"static_permittivity": null, "electronic_permittivity": null, "ionic_permittivity": null, "refractive_index": null, "principal_refractive_indices": null, "birefringence": null, "reflectance_below_the_gap": null, "electronic_polarisability_Å3_per_formula_unit": null, "static_permittivity_tensor": null, "electronic_permittivity_tensor": null, "born_charges_e": null, "infrared_active_frequencies_cm-1": null, "permittivity_that_each_adds": null, "other_optical_frequencies_cm-1": null, "highest_polar_longitudinal_frequency_cm-1": null}, "structure": {"cell": {"a": 4.23, "c": 72.338}, "sites": [["Ge", "6c", 0, 0, 0.0708], ["Ge", "6c", 0, 0, 0.3098], ["Sb", "6c", 0, 0, 0.4553], ["Te", "3a", 0, 0, 0], ["Te", "6c", 0, 0, 0.1456], ["Te", "6c", 0, 0, 0.2394], ["Te", "6c", 0, 0, 0.3804]], "relaxed_in": "r²SCAN+rVV10", "starting_structure": "a calculated one, made by putting other elements into a structure from the Materials Project or the Crystallography Open Database and relaxing it with the learned potential PET-OMat"}, "ground_state": {"method": "r²SCAN+rVV10", "program": "dft", "energy_above_hull_meV_per_atom": 27, "magnetic_order": "none"}, "notes_on_the_results": {"notes": ["The numbers that follow are only as calculated, and are too unsure to count as results. In r²SCAN+rVV10 the least direct gap is only 0.27 eV, under our limit of 0.3 eV, below which the response to a field may not be converged.", "Electronic permittivity ε∞, with the ions held: 62.47 in the plane of a and b and 40.17 along c, with a mean of 55.04. Well below the gap and above the vibrations, the mean gives a refractive index of 7.419, and the birefringence is 1.566, with the lower index for a field along c. The least direct gap is only 0.27 eV in r²SCAN+rVV10, whose gaps are usually too narrow, so the electronic permittivity and the figures that grow with it may be too large. In our tests r²SCAN's ε∞ was 7% above measurement in GaAs, but 29% in Cu₂O, whose band edge has d states.", "Born charges in e, as means over directions, with their range over an element's sites: Ge +8.18 to +8.44, Sb +8.50, Te −8.26 to −5.34.", "The static permittivity is too unsure to count as a result. A vibration at Γ is imaginary, at 81i cm⁻¹, so in r²SCAN+rVV10 the crystal would distort, unless zero-point motion or heat holds it. The ions' response holds only at a minimum. Moving the atoms along the vibration at 81i cm⁻¹ would lower the space group to Cm or C2, or further, depending on how its components are combined. From the electrons and the real vibrations alone, the static permittivity would be 84.4 in the plane of a and b and 96.5 along c, with a mean of 88.4. That leaves out a polar vibration that came out imaginary or at zero, so a real crystal's value may be far higher for a field along that vibration's dipole.", "Optical vibrations at Γ, without the longitudinal shift, run from 81i to 174 cm⁻¹, and number 36. The lowest optical vibration's kinetic energy is 62% Ge and 33% Te, and the highest one's 61% Sb and 37% Te. With the field that a long polar wave brings, the highest frequency in any direction is 174 cm⁻¹.", "By site, the lowest vibration's kinetic energy is 40% Ge2, 21% Ge1 and 14% Te4.", "Spin–orbit coupling more than halves the gap in r²SCAN+rVV10, so these values, which leave it out, may be far off."]}, "run_times": {"this_property": ["r²SCAN+rVV10 finite-difference Γ-point phonons with their ground state (13 atoms, 121 k-points): 2.0 min on 16 vCPUs (AMD EPYC).", "r²SCAN DFPT permittivity and Born charges with their ground state (13 atoms, 121 k-points, 961-point k-mesh for the density and further k-points of its own for the field's response): 3.2 min on 16 vCPUs (AMD EPYC).", "Together these used 82 vCPU-minutes."]}}